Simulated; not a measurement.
{"material": "amorphous Ge₂₀Te₆₇S₁₃", "family": "selector and phase-change alloys", "design": {"base": "Te", "second": "S", "second_percent": 13, "third": "Ge", "third_percent": 20, "fourth": null, "fourth_percent": 0}, "nominal_atomic_percent": {"Ge": 20.0, "S": 13.0, "Te": 67.0}, "method": "One cell of this glass, which learned potentials quenched from the melt and DFT then relaxed. One cell's values scatter about the glass's. The melts were cooled under a load, which was chosen to bring six trial glasses near their measured densities. So fast a quench leaves more disorder than a real glass has, and the composition may really crystallise or unmix. VASP then calculated the cells in r²SCAN+rVV10 at one k-point, without spin. A cell counts as relaxed if no force is over 0.15 eV/Å. A learned potential proposes how the ions follow a strain or a field, and directions in which it slides are pinned. That can leave one cell's modulus a fifth too high. The moduli are Voigt's averages, an upper bound. Neighbours are counted within 0.4 Å of the sum of their covalent radii but not across four-membered rings, and their means are over the atoms. The mean bond length averages each kind of bond's median. The formation energy is from the elements' crystals and molecules, whose runs had their own cutoff and k-meshes, with no correction. The electrons' responses are plain r²SCAN's. The spectrum is of independent electrons on a finer mesh, with the empty bands raised by HSE06's shift. Tauc's line is fitted where α is 100,000 to 400,000 per cm. The index is at 1550 nm, from that spectrum alone. The index leaves out the defects' absorption, below the Tauc gap or under 0.25 eV in r²SCAN. A nearly gapless cell's index can be a fifth from the others'.", "check_against_measurements": {"summary": "Against measurements on chalcogenide films and glasses, this method's mean error, and its root-mean-square error in a change, were: density 3% low and 4% (32 cases, and 1 with no value); Young's modulus 14% low and 20% (32 cases); index 7% high and 11% (18 cases); dielectric constant κ 4% high and 24% (8 cases, and 2 with no value); Tauc gap 22% low and 29% (27 cases). Over amorphous materials of all sorts, they were 1% high and 2% for 50 bond lengths, and 1% high and 13% for 53 coordination numbers. Between like materials the Tauc gap did no better than predicting no change. There were too few cases to judge dielectric constant κ. No formation energy or thermal conductivity was compared.", "properties": {"density": {"bar": "met", "least_change_taken_as_resolved": "10%"}, "Young's modulus": {"bar": "missed, with an error in a change of 20%, against a bar of 13% and 44% for predicting no change", "least_change_taken_as_resolved": "22%"}, "refractive index": {"bar": "missed, with an error in a change of 11%, against a bar of 3.5% and 22% for predicting no change", "least_change_taken_as_resolved": "13%"}, "mean bond length": {"bar": "missed, with an error in a change of 2.7% among films, against a bar of 2% and 22% for predicting no change", "least_change_taken_as_resolved": "4%"}, "mean coordination number": {"bar": "missed, with an error in a change of 13% (15% among films), against a bar of 10% and 69% for predicting no change", "least_change_taken_as_resolved": "17%"}}, "failed": {"Tauc gap, between like materials": "an error in a change of 29%, against a bar of 9% and 24% for predicting no change"}}, "atoms_in_the_cell": {"Ge": 20, "S": 13, "Te": 67}, "density_g_per_cm3": 5.19, "youngs_modulus_gpa": 23.28, "mean_coordination": 2.48, "mean_bond_length_angstrom": 2.637, "formation_energy_ev_per_atom": 0.021, "refractive_index": 4.442, "tauc_gap_ev": 0.563, "bulk_modulus_gpa": 17.341, "shear_modulus_gpa": 9.12, "hse06_gap_between_levels_at_gamma_ev": 0.642, "failures": ["It gave no response to a field. The electrons didn't reach self-consistency."], "structure_from_the_learned_potential": {"cubic_cell_side_angstrom": 14.895, "positions_angstrom": {"Ge": [[5.521, 5.784, 1.98], [11.663, 13.075, 12.127], [9.256, 0.5, 0.999], [2.721, 13.4, 11.632], [10.993, 10.51, 4.073], [6.087, 14.111, 2.614], [8.967, 13.745, 9.64], [4.69, 1.613, 9.132], [14.567, 1.44, 3.616], [11.336, 11.079, 8.529], [7.533, 10.605, 8.885], [12.915, 13.41, 3.323], [4.203, 0.454, 12.277], [7.288, 11.034, 4.93], [3.062, 14.414, 7.855], [11.084, 3.32, 0.534], [0.256, 11.804, 10.144], [11.423, 12.622, 1.398], [3.458, 2.779, 1.76], [0.461, 12.326, 6.611]], "S": [[5.772, 0.388, 10.677], [9.269, 13.177, 1.142], [5.247, 3.745, 0.941], [10.922, 13.409, 8.695], [0.534, 13.725, 11.57], [14.291, 13.082, 8.373], [1.862, 14.02, 5.992], [7.283, 12.794, 8.502], [9.506, 10.115, 9.702], [11.374, 1.169, 1.15], [2.49, 1.14, 9.315], [4.971, 0.557, 7.18], [11.12, 10.453, 1.83]], "Te": [[12.306, 7.82, 6.355], [0.063, 8.85, 8.27], [9.469, 1.748, 5.358], [12.306, 0.357, 10.816], [3.741, 0.549, 3.107], [8.95, 10.136, 13.701], [9.46, 4.504, 10.681], [12.594, 0.485, 5.02], [1.82, 2.392, 14.635], [5.705, 9.917, 10.668], [6.756, 9.3, 6.787], [11.383, 5.237, 7.39], [4.654, 5.284, 4.635], [5.593, 11.129, 1.572], [9.541, 12.294, 5.238], [13.527, 11.228, 4.657], [0.697, 5.06, 9.657], [10.057, 7.113, 11.427], [8.506, 1.283, 13.492], [6.233, 10.771, 13.716], [13.999, 7.444, 2.177], [11.37, 7.158, 13.92], [8.462, 5.092, 2.785], [3.336, 13.346, 0.448], [1.991, 7.962, 10.453], [7.868, 5.626, 5.474], [0.291, 14.159, 2.302], [3.029, 11.397, 13.315], [2.626, 5.246, 7.331], [0.313, 9.76, 0.986], [13.0, 6.419, 10.12], [2.125, 4.51, 3.389], [9.007, 13.1, 12.233], [11.487, 4.651, 2.74], [6.862, 4.069, 11.641], [3.909, 7.49, 8.428], [14.846, 7.517, 4.726], [7.685, 1.434, 2.849], [3.355, 6.471, 12.704], [5.416, 12.81, 4.916], [8.646, 3.88, 14.642], [0.763, 5.618, 13.582], [3.42, 12.306, 9.336], [14.169, 3.407, 1.985], [10.285, 8.042, 4.416], [3.402, 2.945, 12.428], [12.563, 3.902, 13.318], [6.373, 7.254, 11.382], [13.648, 3.859, 6.276], [8.493, 1.419, 9.344], [1.513, 2.392, 5.263], [12.566, 10.892, 11.014], [5.592, 14.74, 14.378], [14.199, 7.693, 12.451], [14.361, 2.761, 8.682], [5.1, 4.178, 9.402], [3.082, 8.194, 3.871], [1.986, 10.211, 6.825], [13.902, 1.575, 12.73], [1.938, 10.635, 2.948], [7.164, 3.019, 6.119], [13.052, 12.973, 14.33], [7.237, 9.305, 2.961], [6.271, 7.004, 14.367], [10.764, 2.109, 7.934], [3.088, 6.958, 1.391], [8.837, 7.793, 0.391]]}}, "structure_relaxed_by_dft": {"cubic_cell_side_angstrom": 14.938, "positions_angstrom": {"Ge": [[5.546, 5.875, 2.182], [11.671, 13.136, 12.13], [9.31, 0.476, 0.936], [2.688, 13.505, 11.64], [11.126, 10.588, 4.251], [6.175, 14.244, 2.425], [8.96, 13.783, 9.616], [4.673, 1.558, 9.082], [14.636, 1.494, 3.647], [11.327, 11.094, 8.526], [7.535, 10.595, 8.853], [12.986, 13.517, 3.301], [4.152, 0.548, 12.277], [7.345, 11.087, 4.843], [2.994, 14.429, 7.808], [11.076, 3.303, 0.498], [0.253, 11.748, 10.228], [11.463, 12.655, 1.448], [3.502, 2.853, 1.726], [0.461, 12.202, 6.696]], "S": [[5.732, 0.36, 10.657], [9.314, 13.19, 1.171], [5.322, 3.885, 1.033], [10.927, 13.443, 8.716], [0.481, 13.719, 11.587], [14.262, 12.967, 8.391], [1.797, 13.922, 5.959], [7.265, 12.801, 8.521], [9.485, 10.081, 9.705], [11.446, 1.121, 1.025], [2.444, 1.17, 9.232], [4.92, 0.478, 7.114], [11.241, 10.492, 1.998]], "Te": [[12.35, 7.835, 6.481], [14.915, 8.77, 8.439], [9.538, 1.677, 5.257], [12.343, 0.412, 10.877], [3.775, 0.564, 2.967], [9.065, 10.3, 13.768], [9.549, 4.54, 10.629], [12.727, 0.435, 5.116], [1.842, 2.694, 14.606], [5.618, 9.814, 10.543], [6.754, 9.362, 6.704], [11.417, 5.253, 7.432], [4.629, 5.326, 4.744], [5.445, 11.134, 1.466], [9.588, 12.385, 5.249], [13.791, 11.293, 4.558], [0.784, 4.99, 9.877], [10.196, 7.086, 11.542], [8.568, 1.239, 13.462], [6.302, 10.812, 13.718], [14.108, 7.49, 2.255], [11.147, 6.788, 14.138], [8.592, 5.324, 2.779], [3.304, 13.439, 0.372], [1.965, 7.945, 10.572], [7.982, 5.574, 5.461], [0.224, 14.337, 2.153], [3.117, 11.457, 13.269], [2.386, 5.263, 7.549], [0.238, 9.885, 1.096], [13.121, 6.468, 10.281], [2.136, 4.505, 3.427], [9.014, 13.108, 12.212], [11.483, 4.6, 2.73], [6.959, 4.034, 11.616], [3.901, 7.454, 8.509], [14.934, 7.521, 4.795], [7.759, 1.541, 2.748], [3.293, 6.525, 12.948], [5.558, 12.938, 4.768], [8.612, 3.81, 14.649], [0.713, 5.698, 13.722], [3.371, 12.38, 9.353], [14.292, 3.554, 2.114], [10.432, 8.096, 4.456], [3.522, 3.12, 12.385], [12.594, 3.881, 13.364], [6.42, 7.283, 11.547], [13.721, 3.878, 6.381], [8.428, 1.403, 9.221], [1.529, 2.382, 5.323], [12.533, 10.912, 11.035], [5.61, 14.765, 14.315], [14.354, 7.893, 12.419], [14.275, 2.779, 8.819], [5.156, 4.116, 9.406], [3.075, 8.236, 4.017], [1.968, 10.057, 6.968], [13.959, 1.531, 12.82], [2.024, 10.704, 2.986], [7.169, 2.965, 5.923], [13.05, 12.734, 14.331], [7.011, 9.282, 2.917], [6.461, 7.102, 14.372], [10.737, 2.11, 7.868], [3.095, 6.981, 1.528], [8.937, 8.07, 0.601]]}}, "run_times": ["melt and quench on a learned NEP in LAMMPS, and an anneal on PET-MAD-S 1.6, 6 runs (100 atoms): 1,274 to 1,380 s each on 4 vCPUs (AMD EPYC).", "r²SCAN+rVV10 relaxation in VASP, 6 runs (100 atoms): 1,036 to 2,073 s each on 16 vCPUs (AMD EPYC, Intel Xeon).", "r²SCAN response to a field in VASP, 2 runs (100 atoms): 2,952 to 6,886 s each on 16 vCPUs (AMD EPYC).", "r²SCAN+rVV10 elastic constants in VASP, 6 runs (100 atoms): 1,084 to 1,843 s each on 16 vCPUs (AMD EPYC, Intel Xeon).", "HSE06 levels in VASP, 4 runs (100 atoms): 237 to 325 s each on 16 vCPUs (AMD EPYC, Intel Xeon).", "r²SCAN optical spectrum in VASP, 4 runs (100 atoms): 706 to 989 s each on 16 vCPUs (AMD EPYC).", "r²SCAN response to a field in VASP, with no result, 2 runs: 119 to 6,961 s each on 16 vCPUs (AMD EPYC, Intel Xeon).", "r²SCAN+rVV10 force constants in VASP (100 atoms): 766 s on 16 vCPUs (Intel Xeon)."]}